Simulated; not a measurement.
{"formula": "La3Ge", "space_group": "Pnma", "property": "orbital make-up of the electronic states", "method": {"name": "r²SCAN, with Löwdin's projections of the states", "program": "our DFT code", "known_error": "In our tests on 61 crystals, our DFT code and VASP agreed within 0.05 eV on a centre and 1 point on a share nine times in ten, but another choice of orbitals often changes a share by 10 to 60% of itself, and typically moves a centre by 0.1 eV, or by 0.3 for an early metal's d and 0.7 for a metal's p."}, "notes": ["Our DFT code projects the states on free atoms' orbitals, made orthogonal by Löwdin's method, and our own script averages over energy, so counts and shares are approximate.", "A shell's centre is the mean energy of the middle 80% of its filled states, over all its element's atoms, and its marks are the means around their 10% and 90% points. Its count includes its share of the bonds, so a formally empty shell has one too.", "Energies are from the Fermi level, and states are counted down to −12 eV, or −17 for La 5d, Ge 4s and Ge 4p. A shell may have gaps between its marks, so its centre is a mean and needn't be a level. Weight in a distant band can pull a mark far out, and the centre too.", "Densities of states are of both spins, and are converged to about 5%, except beside narrow peaks and in dips. Those at the Fermi level are averaged over about 0.1 eV, so beside a steep edge they take in its tail.", "The rest of the states lies in shells that aren't named, such as most elements' outer s, or in no orbital, as between the atoms. Most metals' empty p shells aren't projected on, so their neighbours' counts and shares take in part of that weight.", "The d shell of La is wide enough to take in part of the neighbours' states, so its weight in the filled states and at the Fermi level can be too high.", "The f shell of La is empty in the free atom, so its count is mixed in from other states, and its weight in the filled states and at the Fermi level depends much on the projection."], "caution": "The crystal's structure or ground state is in some doubt; see the notes after the results.", "values": {"filled_shells": {"La 5d": {"electrons_per_atom": 2.1, "centre_eV": -1.24, "lower_mark_eV": -3.8, "upper_mark_eV": -0.3}, "La 4f": {"electrons_per_atom": 0.1, "centre_eV": -1.01, "lower_mark_eV": -2.8, "upper_mark_eV": -0.3}, "Ge 4s": {"electrons_per_atom": 1.4, "centre_eV": -7.91, "lower_mark_eV": -8.2, "upper_mark_eV": -7.4}, "Ge 4p": {"electrons_per_atom": 3.0, "centre_eV": -1.8, "lower_mark_eV": -2.6, "upper_mark_eV": -0.8}}, "states_at_the_fermi_level_per_eV_per_atom": 0.58, "mean_states_per_eV_per_atom_in_ranges_from_the_fermi_level": {"−1.5 to 0 eV": 1.02, "−0.3 to 0 eV": 0.61, "0 to 0.3 eV": 1.17, "0 to 1.5 eV": 1.44}, "shares_at_the_fermi_level_percent": {"La 5d": 77, "La 4f": 7, "Ge 4p": 5, "Ge 4s": 1, "the rest": 10}, "states_at_the_fermi_level_per_eV_per_atom_of_its_element": {"La 5d": 0.6, "La 4f": 0.054, "Ge 4s": 0.015, "Ge 4p": 0.11}}, "structure": {"cell": {"a": 8.157, "b": 9.79, "c": 6.703}, "sites": [["La", "4c", 0.0289, 0.25, 0.1373], ["La", "8d", 0.1819, 0.0574, 0.6319], ["Ge", "4c", 0.3759, 0.25, 0.9249]], "relaxed_in": "r²SCAN", "starting_structure": "a calculated one from the Open Quantum Materials Database"}, "ground_state": {"method": "r²SCAN", "program": "our DFT code", "energy_above_hull_meV_per_atom": 21, "magnetic_order": "ferromagnetic", "kind_of_order_is_decided_in_this_method": false}, "notes_on_the_results": {"notes": ["Within 1.5 eV of the Fermi level the density of states, per eV and atom and averaged over about 0.1 eV, is highest (2.37) at the upper end of that range. Within 1.5 eV of the Fermi level it is lowest (0.50) at −0.05 eV.", "The remaining notes are on the crystal's structure and ground state.", "The magnetic order is undecided, since a rougher run with opposed spins, which are slight within the atomic spheres, ended near or below parallel spins and wasn't followed up. DFT often gives a metal weak moments that the real one lacks, so this one's may not be real."]}, "run_times": {"this_property": ["Our DFT code, r²SCAN single point with density of states, 2 runs (16 atoms, 120 k-points, 560-point k-mesh for the density of states, spin-polarised): 2.3 to 7.7 min each on 16 vCPUs."]}}